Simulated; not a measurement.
{"formula": "C4H10CdCl4F6N2", "space_group": "C2/c", "property": "phonon spectrum", "method": {"name": "harmonic phonons by finite displacements in r²SCAN+rVV10", "program": "The DFT code for the forces and phonopy 4.13 for the interpolation, with our own scripts for the force constants and sums", "known_error": "In our tests of r²SCAN on insulators without moments, the highest optical frequency at Γ, without any longitudinal shift, was typically 1.3% from the measured one (91 crystals) and the entropy at 298 K 1.2% (62), with nine in ten within about 6 and 4%, but one soft polar mode was 30% too low."}, "notes": ["The force constants are from frozen waves at 6 distinct wavevectors, on a superlattice that is at least 14 Å across.", "The LO–TO splitting is from Born charges and ε∞ found by perturbation theory with r²SCAN.", "The optical frequencies at Γ are without the shift of the longitudinal modes.", "The sums over the modes are given whether or not the crystal survives to each temperature, and leave out anharmonicity and thermal expansion.", "An instability between the calculated wavevectors could be missed, as could a weak one to a uniform strain.", "The Debye temperature is that of a Debye spectrum with the same mean frequency, and can lie far from the usual one, which rests on the sound waves.", "The dispersion's lines are in the reciprocal axes of the conventional cell, and run from Γ up to the wave that doubles the primitive cell. A point with * is interpolated, which is least sure for the lowest branches, and can make a real mode imaginary. At ζ = 0 the longitudinal modes have their shift for that direction. Only the lowest and the highest modes are listed, and … stands for the rest.", "Wavevectors q are in the reciprocal axes of the conventional cell.", "The remaining notes are on the crystal's structure and ground state.", "The gap in r²SCAN+rVV10 is typically 20 to 30% too narrow, by our tests."], "caution": "Some of these results are doubtful; see the notes after them.", "structure": {"cell": {"a": 24.535, "b": 7.187, "c": 7.309, "beta": 87.7}, "sites": [["N", "8f", 0.1491, 0.2249, 0.4721], ["H", "8f", 0.094, 0.2208, 0.7002], ["H", "8f", 0.103, 0.4422, 0.5934], ["H", "8f", 0.1506, 0.2569, 0.3338], ["H", "8f", 0.1519, 0.0807, 0.482], ["H", "8f", 0.1831, 0.2826, 0.5305], ["Cd", "4c", 0.25, 0.25, 0], ["C", "8f", 0.05, 0.2609, 0.4556], ["C", "8f", 0.0991, 0.2933, 0.5697], ["Cl", "8f", 0.1459, 0.2088, 0.0286], ["Cl", "8f", 0.2374, 0.442, 0.6951], ["F", "8f", 0.004, 0.2997, 0.5518], ["F", "8f", 0.0471, 0.0843, 0.3962], ["F", "8f", 0.0521, 0.3708, 0.3061]], "relaxed_in": "r²SCAN+rVV10", "starting_structure": "a measured one from the Crystallography Open Database"}, "values": {"has_imaginary_modes": null, "highest_frequency_cm-1": 3217, "optical_frequencies_at_gamma_cm-1": [17, 32, 40, 45, 45, 52, 53, 54, 58, 61, 61, 67, 68, 71, 73, 79, 79, 80, 82, 84, 88, 90, 94, 94, 101, 102, 107, 107, 107, 114, 118, 119, 124, 134, 137, 138, 141, 145, 150, 153, 153, 155, 157, 162, 169, 202, 203, 208, 211, 213, 228, 230, 231, 233, 249, 256, 259, 262, 267, 353, 353, 357, 361, 385, 385, 386, 387, 415, 415, 416, 423, 530, 532, 532, 532, 544, 545, 547, 547, 641, 641, 644, 645, 821, 821, 822, 822, 885, 886, 886, 888, 1034, 1034, 1035, 1037, 1050, 1054, 1057, 1060, 1114, 1115, 1119, 1122, 1193, 1194, 1195, 1198, 1202, 1208, 1211, 1216, 1249, 1256, 1261, 1270, 1345, 1346, 1352, 1357, 1435, 1437, 1437, 1438, 1469, 1469, 1476, 1477, 1528, 1529, 1534, 1535, 1614, 1615, 1622, 1624, 1637, 1639, 1643, 1644, 3052, 3053, 3064, 3064, 3082, 3082, 3082, 3082, 3129, 3136, 3139, 3139, 3144, 3144, 3146, 3146, 3195, 3195, 3203, 3204], "highest_longitudinal_frequency_at_gamma_cm-1": 3217, "frequencies_at_zone_boundary_cm-1": {"q = (1, 0, 0)": [12, 19, 22, 30, 33, 34, 34, 36, 51, 53, 56, 56, 62, 63, 67, 68, 73, 74, 78, 79, 79, 80, 84, 90, 90, 93, 95, 96, 106, 106, 108, 114, 115, 116, 121, 128, 129, 135, 136, 143, 147, 149, 151, 151, 157, 162, 166, 169, 201, 203, 210, 210, 211, 228, 231, 231, 238, 251, 255, 261, 267, 272, 353, 353, 357, 361, 384, 386, 386, 386, 415, 415, 422, 423, 530, 532, 532, 532, 544, 546, 547, 547, 641, 642, 644, 645, 821, 821, 822, 822, 885, 886, 886, 888, 1034, 1034, 1037, 1037, 1050, 1054, 1057, 1061, 1114, 1116, 1117, 1123, 1192, 1196, 1197, 1198, 1208, 1210, 1213, 1216, 1256, 1261, 1261, 1270, 1345, 1346, 1352, 1358, 1437, 1438, 1438, 1438, 1469, 1469, 1476, 1477, 1528, 1528, 1535, 1536, 1614, 1615, 1623, 1624, 1637, 1639, 1643, 1644, 3053, 3053, 3063, 3064, 3082, 3082, 3082, 3082, 3129, 3136, 3139, 3144, 3144, 3146, 3146, 3150, 3195, 3195, 3203, 3204], "q = (1/2, 1/2, 0)": [16, 25, 34, 35, 40, 42, 49, 51, 52, 56, 57, 57, 61, 61, 65, 70, 72, 74, 79, 79, 83, 85, 90, 90, 92, 94, 98, 99, 100, 102, 106, 107, 107, 110, 115, 115, 124, 127, 136, 137, 144, 145, 153, 156, 162, 163, 174, 174, 204, 204, 211, 212, 225, 226, 234, 237, 249, 251, 258, 260, 272, 272, 353, 353, 359, 359, 384, 385, 387, 388, 415, 416, 418, 418, 529, 532, 532, 534, 544, 545, 545, 547, 641, 641, 644, 646, 821, 821, 822, 822, 884, 887, 888, 888, 1034, 1034, 1035, 1035, 1054, 1056, 1058, 1074, 1108, 1120, 1120, 1125, 1185, 1190, 1196, 1199, 1202, 1207, 1223, 1225, 1252, 1255, 1259, 1266, 1347, 1351, 1353, 1356, 1436, 1437, 1437, 1439, 1470, 1471, 1476, 1476, 1528, 1528, 1533, 1533, 1617, 1617, 1619, 1619, 1638, 1638, 1643, 1643, 3054, 3054, 3073, 3078, 3082, 3083, 3091, 3094, 3131, 3132, 3139, 3139, 3144, 3144, 3147, 3148, 3197, 3197, 3201, 3202], "q = (0, 0, 1/2)": [21, 21, 38, 38, 40, 40, 45, 45, 54, 54, 58, 58, 59, 59, 66, 66, 74, 74, 78, 78, 81, 81, 93, 93, 94, 94, 97, 97, 102, 102, 106, 106, 107, 107, 125, 125, 133, 133, 138, 138, 147, 147, 152, 152, 167, 167, 177, 177, 202, 202, 212, 212, 213, 213, 230, 230, 251, 251, 258, 258, 273, 273, 353, 353, 358, 358, 387, 387, 388, 388, 415, 415, 419, 419, 531, 531, 532, 532, 544, 544, 547, 547, 642, 642, 644, 644, 821, 821, 822, 822, 887, 887, 888, 888, 1035, 1035, 1035, 1035, 1052, 1052, 1059, 1059, 1115, 1115, 1125, 1125, 1186, 1186, 1197, 1197, 1211, 1211, 1212, 1212, 1254, 1254, 1267, 1267, 1350, 1350, 1352, 1352, 1436, 1436, 1438, 1438, 1473, 1473, 1473, 1473, 1528, 1528, 1536, 1536, 1619, 1619, 1619, 1619, 1640, 1640, 1641, 1641, 3058, 3058, 3058, 3058, 3082, 3082, 3082, 3082, 3132, 3132, 3139, 3139, 3145, 3145, 3145, 3145, 3203, 3203, 3211, 3211], "q = (1/2, 1/2, 1/2)": [24, 27, 39, 43, 45, 47, 51, 51, 51, 54, 56, 57, 60, 64, 65, 67, 69, 74, 74, 80, 82, 82, 83, 85, 86, 89, 94, 95, 96, 97, 102, 104, 110, 113, 116, 121, 121, 130, 142, 144, 148, 149, 156, 158, 164, 165, 168, 170, 208, 208, 219, 219, 230, 230, 233, 234, 242, 242, 261, 262, 270, 270, 353, 353, 358, 358, 387, 387, 388, 388, 416, 416, 417, 418, 530, 530, 533, 533, 544, 544, 547, 547, 642, 642, 644, 644, 821, 821, 822, 822, 887, 887, 889, 889, 1034, 1034, 1035, 1035, 1052, 1053, 1063, 1064, 1114, 1115, 1124, 1125, 1184, 1185, 1196, 1196, 1201, 1201, 1225, 1225, 1253, 1253, 1265, 1265, 1351, 1351, 1354, 1354, 1436, 1436, 1439, 1439, 1473, 1473, 1473, 1473, 1528, 1528, 1533, 1533, 1617, 1617, 1618, 1618, 1641, 1641, 1641, 1641, 3062, 3063, 3064, 3064, 3084, 3084, 3084, 3084, 3132, 3132, 3138, 3138, 3145, 3145, 3145, 3145, 3204, 3204, 3205, 3206], "q = (1, 0, 1/2)": [24, 24, 37, 37, 42, 42, 46, 46, 49, 49, 57, 57, 64, 64, 68, 68, 73, 73, 78, 78, 81, 81, 90, 90, 94, 94, 99, 99, 101, 101, 104, 104, 109, 109, 123, 123, 133, 133, 140, 140, 147, 147, 154, 154, 166, 166, 176, 176, 202, 202, 211, 211, 213, 213, 231, 231, 251, 251, 257, 257, 273, 273, 353, 353, 358, 358, 387, 387, 388, 388, 417, 417, 417, 417, 531, 531, 532, 532, 544, 544, 547, 547, 642, 642, 644, 644, 821, 821, 822, 822, 887, 887, 888, 888, 1034, 1034, 1036, 1036, 1052, 1052, 1059, 1059, 1114, 1114, 1124, 1124, 1187, 1187, 1197, 1197, 1211, 1211, 1212, 1212, 1254, 1254, 1268, 1268, 1350, 1350, 1352, 1352, 1436, 1436, 1438, 1438, 1473, 1473, 1473, 1473, 1528, 1528, 1536, 1536, 1619, 1619, 1620, 1620, 1640, 1640, 1641, 1641, 3058, 3058, 3058, 3058, 3082, 3082, 3082, 3082, 3131, 3131, 3140, 3140, 3145, 3145, 3145, 3145, 3205, 3205, 3210, 3210]}, "dispersion_cm-1": {"(ζ, 0, 0)": {"ζ = 0": [0, 0, 0, 19, 32, 40, 45, 46, 52, 53, 54, 58, 61, 61, 67, 68, 71, "…", 3150, 3195, 3195, 3203, 3204], "ζ = 1/2*": [10, 13, 18, 20, 30, 37, 42, 42, 50, 53, 55, 60, 62, 64, 65, "…", 3150, 3195, 3195, 3203, 3204], "ζ = 1": [12, 19, 22, 30, 33, 34, 34, 36, 51, 53, 56, 56, 62, 63, 67, "…", 3146, 3146, 3150, 3195, 3195, 3203, 3204]}, "(0, ζ, 0)": {"ζ = 0": [0, 0, 0, 17, 32, 40, 45, 46, 53, 54, 54, 58, 61, 62, 67, 68, 71, "…", 3148, 3195, 3195, 3203, 3204], "ζ = 1/2*": [14, 27, 34, 34, 41, 44, 46, 50, 53, 56, 57, 58, 61, 61, 67, "…", 3148, 3197, 3197, 3201, 3202], "ζ = 1": [12, 19, 22, 30, 33, 34, 34, 36, 51, 53, 56, 56, 62, 63, 67, "…", 3146, 3146, 3150, 3195, 3195, 3203, 3204]}, "(0, 0, ζ)": {"ζ = 0": [0, 0, 0, 17, 32, 40, 45, 46, 52, 53, 54, 58, 61, 61, 67, 69, 71, "…", 3146, 3195, 3203, 3204, 3217], "ζ = 1/4*": [12, 20, 22, 31, 34, 39, 44, 49, 51, 53, 57, 59, 60, 62, 64, "…", 3145, 3199, 3204, 3206, 3216], "ζ = 1/2": [21, 21, 38, 38, 40, 40, 45, 45, 54, 54, 58, 58, 59, 59, 66, 66, 74, 74, 78, 78, 81, 81, 93, 93, 94, 94, 97, 97, 102, 102, "…", 3139, 3139, 3145, 3145, 3145, 3145, 3203, 3203, 3211, 3211]}}, "density_of_states": {"bin_width_cm-1": 200, "percent_of_modes": [30, 13, 7, 2, 5, 10, 7, 7, 5, 0, 0, 0, 0, 0, 0, 10, 2]}, "mean_frequency_cm-1": 940, "mean_frequency_by_element_cm-1": {"N": 709, "H": 1736, "Cd": 104, "C": 923, "Cl": 146, "F": 373}, "debye_temperature_of_the_mean_frequency_K": 1804, "widest_gap_cm-1": 1408, "branch_groups": [{"branches": 62, "range_cm-1": [0, 282], "kinetic_energy_percent": {"Cl": 39, "F": 28, "N": 10}}, {"branches": 4, "range_cm-1": [353, 361], "kinetic_energy_percent": {"F": 46, "H": 39, "C": 13}}, {"branches": 4, "range_cm-1": [384, 388], "kinetic_energy_percent": {"H": 83, "F": 12}}, {"branches": 4, "range_cm-1": [415, 423], "kinetic_energy_percent": {"F": 56, "N": 25}}, {"branches": 4, "range_cm-1": [529, 534], "kinetic_energy_percent": {"F": 83}}, {"branches": 4, "range_cm-1": [544, 547], "kinetic_energy_percent": {"F": 73, "C": 16}}, {"branches": 4, "range_cm-1": [641, 646], "kinetic_energy_percent": {"F": 54, "C": 33, "H": 11}}, {"branches": 4, "range_cm-1": [821, 822], "kinetic_energy_percent": {"F": 67, "C": 22, "H": 10}}, {"branches": 4, "range_cm-1": [884, 889], "kinetic_energy_percent": {"H": 63, "C": 22, "F": 15}}, {"branches": 4, "range_cm-1": [1034, 1038], "kinetic_energy_percent": {"C": 40, "N": 30, "H": 27}}, {"branches": 4, "range_cm-1": [1050, 1074], "kinetic_energy_percent": {"H": 57, "C": 27, "F": 14}}, {"branches": 4, "range_cm-1": [1108, 1127], "kinetic_energy_percent": {"H": 43, "C": 36, "F": 12}}, {"branches": 8, "range_cm-1": [1184, 1225], "kinetic_energy_percent": {"C": 55, "H": 31}}, {"branches": 4, "range_cm-1": [1249, 1270], "kinetic_energy_percent": {"C": 67, "H": 23}}, {"branches": 4, "range_cm-1": [1345, 1358], "kinetic_energy_percent": {"H": 80}}, {"branches": 4, "range_cm-1": [1435, 1439], "kinetic_energy_percent": {"H": 53, "C": 43}}, {"branches": 4, "range_cm-1": [1469, 1477], "kinetic_energy_percent": {"H": 93}}, {"branches": 4, "range_cm-1": [1528, 1537], "kinetic_energy_percent": {"H": 87, "N": 12}}, {"branches": 4, "range_cm-1": [1614, 1624], "kinetic_energy_percent": {"H": 98}}, {"branches": 4, "range_cm-1": [1637, 1644], "kinetic_energy_percent": {"H": 97}}, {"branches": 8, "range_cm-1": [3052, 3097], "kinetic_energy_percent": {"H": 94}}, {"branches": 8, "range_cm-1": [3129, 3153], "kinetic_energy_percent": {"H": 92}}, {"branches": 4, "range_cm-1": [3195, 3217], "kinetic_energy_percent": {"H": 93}}], "zero_point_energy_meV_per_atom": 174.9, "vibrational_free_energy_meV_per_atom": {"50 K": 174, "100 K": 172, "200 K": 161, "298 K": 145, "600 K": 71, "1000 K": -67}, "vibrational_entropy_J_per_K_mol_atoms": {"50 K": 3.1, "100 K": 7.2, "200 K": 13.4, "298 K": 18.0, "600 K": 28.3, "1000 K": 37.9}, "isochoric_heat_capacity_J_per_K_mol_atoms": {"50 K": 4.4, "100 K": 7.4, "200 K": 10.5, "298 K": 12.5, "600 K": 17.1, "1000 K": 20.3}, "isochoric_specific_heat_at_298_K_J_per_g_K": 0.746, "mean_on_site_force_constant_N_per_m": {"N": 952, "H": 240, "Cd": 96, "C": 844, "Cl": 54, "F": 277}, "rms_displacement_along_one_axis_at_298_K_Å": null, "rms_displacement_along_one_axis_at_0_K_Å": null, "rms_displacement_by_axis_at_298_K_Å": null}, "ground_state": {"method": "r²SCAN+rVV10", "program": "dft", "energy_above_hull_meV_per_atom": 91, "magnetic_order": "none"}, "notes_on_the_results": {"notes": ["The mode of 12 cm⁻¹ at the zone-boundary point q = (1, 0, 0) is within the calculation's noise of zero, and so might be imaginary.", "The zone's boundary is listed only where a wave doubles the cell. The softest mode there has 31% of its kinetic energy on Cl, 28% on Cd, 17% on F and 12% on C. H moves furthest.", "A mode at Γ or on the zone's boundary is too soft, beside the calculation's noise, to be sure of its frequency or that it's real, so the displacements are unsettled and may be far off, and the sums at 50 to 200 K are less sure than the rest.", "The remaining notes are on the crystal's structure and ground state.", "Its volume ends 7% smaller than in the measured structure from which it began. The calculation leaves out thermal and zero-point expansion."]}, "run_times": {"this_property": ["r²SCAN+rVV10 single point, 376 runs: from 16 s (54 atoms, 48 k-points) to 3.1 min (108 atoms, 24 k-points) on 16 vCPUs, summing to 6.8 h.", "r²SCAN DFPT permittivity and Born charges with their ground state (54 atoms, 25 k-points, further k-points of its own for the field's response): 24 s on 16 vCPUs (AMD EPYC).", "phonopy, phonon spectrum and thermal properties from given force constants (54 atoms): 39 s on 4 vCPUs (AMD EPYC).", "phonopy, phonon density of states from given force constants (54 atoms): 14 s on 4 vCPUs (AMD EPYC).", "phonopy, phonon dispersion from given force constants (54 atoms): 3 s on 4 vCPUs (AMD EPYC).", "Together these used 110 vCPU-hours."]}}